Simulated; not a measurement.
{"formula": "SrSn4Se8", "space_group": "R-3m", "property": "optical response and colour of a metal", "method": {"name": "r²SCAN+rVV10", "program": "dft", "known_error": "In our tests on 21 metals, its reflectance near 633 nm missed the measured one by 4 percentage points in the median, but by 19 to 28 in copper, TiN and AuAl₂, and in an earlier test by 38 in VN."}, "notes": ["The spectrum is that of independent particles, without local fields or spin–orbit coupling. The free electrons' damping isn't calculated, but taken as 0.1 eV. The transitions between bands are smeared by 0.1 eV, and their lifetimes, which would smooth peaks and dips, are left out.", "A reflectance is a flat surface's at normal incidence, and the colour is that of its mirror reflection in daylight. They and ε are means over polarisations. The film is free-standing and has that mean ε, and the sunlight is AM1.5G. The sphere is far smaller than the wavelength, and a value for a range is a mean over photon energy.", "The lowest plasmon is taken as the first energy at which ε₁ rises through zero with an ε₂ under 2, or under 5 if that zero is sharp. The strongest peak of energy loss can lie far higher."], "structure": {"cell": {"a": 7.835, "c": 22.345}, "sites": [["Sr", "3a", 0, 0, 0], ["Sn", "3b", 0, 0, 0.5], ["Sn", "9d", 0.5, 0, 0.5], ["Se", "6c", 0, 0, 0.2368], ["Se", "18h", 0.164, 0.836, 0.0951]], "relaxed_in": "r²SCAN+rVV10", "starting_structure": "a calculated one from the Alexandria database"}, "values": {"unscreened_plasma_energy_of_free_electrons_eV": 2.42, "least_unscreened_plasma_energy_over_polarisations_eV": 1.26, "polarisation_of_plasmon_and_onset": "across c", "lowest_plasmon_eV": 1.05, "interband_onset_eV": null, "width_of_clear_window_above_plasmon_eV": 0.0, "reflectance_percent": {"450 nm": 30, "550 nm": 28, "633 nm": 25, "650 nm": 25}, "permittivity_at_633_nm": {"ε1": 8.9, "ε2": 1.5}, "interband_ε2": {"0.5 eV": 7.0, "0.75 eV": 1.5, "1 eV": 0.92, "1.25 eV": 0.36, "1.5 eV": 0.07, "2 eV": 1.7, "3 eV": 5.3, "5 eV": 10}, "colour_CIELAB": {"L*": 59, "a*": -1, "b*": -4, "C*": 4}, "sunlight_absorbed_by_an_opaque_piece_percent": 73, "daylight_through_a_10_nm_film_percent": 65, "width_of_hyperbolic_range_eV": 0.37, "absorption_of_a_small_sphere_in_water_um2_per_um3": {"400 to 700 nm": 5.3, "700 to 1350 nm": 4.1}, "mean_interband_ε2_from_800_to_2500_nm": 1.4}, "ground_state": {"method": "r²SCAN+rVV10", "program": "dft", "energy_above_hull_meV_per_atom": 84, "magnetic_order": "none"}, "notes_on_the_results": {"notes": ["The free electrons' plasma energy is 2.42 eV (2.8 across c and 1.3 along c). The plasmon is given for light polarised across c, where the crystal conducts best. With the transitions between bands, the lowest plasmon lies at 1.05 eV, where that polarisation's ε₁ rises through zero and ε₂, with the free electrons' part, is 1.7. By axis, the lowest plasmons are: 1.05 eV across c and none under 8 eV (a zero at 0.44 eV is too damped) along c.", "Up to 8 eV, the mean ε₂ of the transitions between bands has local peaks of 7.4 at 0.5 eV, 10 at 3.6 eV and 12 at 5.4 eV. For light polarised across c, the ε₂ of the transitions between bands is already over 1 at 0.3 eV, the lowest energy that is looked at, so no onset is given. But it falls under 1 higher up. Counting only energies below 5 eV, it stays there longest from 1.06 eV, and that stretch ends at 1.77 eV. It is over 1 at the plasmon, so no clear window, in which it would stay under 1, opens there.", "Between 0.5 and 5 eV, a small sphere of it in water absorbs with its most prominent peak at 0.89 eV, where its cross-section for each volume is 27 μm² per μm³ and ε is −3.3 + 2.4i for the polarisation that absorbs most. By 5 eV that cross-section has risen further, to 35. The sphere's plasmon needs ε₁ near −3.5 and a small ε₂.", "From 0.56 eV to 0.93 eV the crystal is hyperbolic: ε₁ is negative for one polarisation and positive for another, and in both larger in size than ε₂. The loss matters least at 0.76 eV, where ε is −8.3 + 3.8i across c and 4.8 + 0.54i along c. Its lower end is set by the positive ε₁, and just beyond it ε is 1.8 + 1.9i along c. Its upper end is set by the negative ε₁, and just beyond it ε is −2.1 + 2.2i across c."]}, "run_times": {"this_property": ["r²SCAN+rVV10 single point with independent-particle optics (13 atoms, 196 k-points, 212 bands, k·p interpolation between the k-points): 40 s on 16 vCPUs (AMD EPYC)."]}}